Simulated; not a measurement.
{"formula": "PdCrO4", "space_group": "I4_1md", "property": "relaxed structure and formation energy", "method": {"name": "r²SCAN", "program": "dft", "known_error": "On oxides and halides in our tests, it missed measured formation enthalpies by 0.07 eV per atom and volumes by 1% on average. Its competing phases and elements may have used any of our builds. Put on one zero, their energies agreed within 0.13 meV per atom in nine of ten, but about one magnetic run in fifty ended in another state."}, "notes": ["A learned potential took the relaxation's first steps, and DFT finished it. No distortion of lower symmetry was looked for, except any that an order of spins or orbitals brings, so the crystal may be unstable against one.", "The hull is built from a list of measured and predicted phases of these elements, in the same method. Most of those were relaxed by a learned potential and then loosely by DFT, which in a few left the potential's cell as it was.", "In our tests the cohesive energies of 22 transition metals missed by 0.4 eV per atom on average, and a compound carries its elements' errors in proportion.", "The states at the Fermi level are averaged over about 0.1 eV.", "A label such as O1 counts that element's sites, in the structure's order.", "The formation energy is relative to fcc Pd (ferromagnetic in r²SCAN, unlike the real metal; the moments lower that metal by about 10 meV per Pd atom), antiferromagnetic bcc Cr and O₂ molecules.", "Without a U, r²SCAN can turn an insulating oxide or halide with moments into a metal.", "r²SCAN can give a metal moments that are too large, or that the real one lacks, and can choose the wrong order."], "caution": "Some of these results are doubtful; see the notes after them.", "values": {"formation_energy_eV_per_atom": -1.297, "energy_above_hull_meV_per_atom": 33, "cohesive_energy_eV_per_atom": 4.46, "band_gap_eV": 0.0, "states_at_fermi_level_per_eV_per_atom": 0.2, "unenhanced_sommerfeld_coefficient_mJ_per_K2_per_mol_of_atoms": 0.48, "density_g_per_cm3": 6.16, "volume_Å3_per_atom": 9.99, "magnetic_order": "ferromagnetic", "kind_of_order_is_decided_in_this_method": true, "net_moment_μB_per_formula_unit": 2.0, "dimensions_of_bonding": 3, "is_polar": true, "nearest_neighbours_Å": {"Cr–O": 1.9, "Pd–O": 1.96}, "neighbours": {"Pd": "6 O (2 at 1.96, 2 at 1.98 and 2 at 1.99 Å) [PdO₆ octahedron, angles 75 to 103°]", "Cr": "6 O at 1.90 Å [CrO₆ octahedron, angles 78 to 99°]", "O1": "2 Cr at 1.90 Å and 1 Pd at 1.99 Å", "O2": "1 Cr at 1.90 Å and 2 Pd at 1.96 and 1.98 Å"}, "shortest_distances_of_other_pairs_Å": {"Pd–Cr": 2.97, "Pd–Pd": 3.5, "Cr–Cr": 3.5}, "lowest_mixture_of_other_formulas": [{"formula": "Cr5O12", "space_group": "Pbcn", "share_of_atoms": 0.567, "formation_energy_eV_per_atom": -1.969, "structure_is_from": "the Materials Project"}, {"formula": "Pd2O3", "space_group": "Cmmm", "share_of_atoms": 0.333, "formation_energy_eV_per_atom": -0.51, "structure_is_from": "OQMD"}, {"formula": "PdO2", "space_group": "Pnnm", "share_of_atoms": 0.1, "formation_energy_eV_per_atom": -0.449, "structure_is_by_analogy": true}], "energy_above_that_mixture_meV_per_atom": 33}, "structure": {"cell": {"a": 6.316, "c": 6.012}, "sites": [["Pd", "4a", 0, 0, 0], ["Cr", "4a", 0, 0, 0.4937], ["O", "8b", 0, 0.3005, 0.5061], ["O", "8b", 0, 0.3096, 0.9893]], "relaxed_in": "r²SCAN", "before_relaxation": {"source": "a calculated one from the Alexandria database", "space_group": "I4_1md", "cell": {"a": 6.435, "c": 6.13}, "sites": [["Pd", "4a", 0, 0, 0], ["Cr", "4a", 0, 0, 0.4916], ["O", "8b", 0, 0.3014, 0.504], ["O", "8b", 0, 0.3092, 0.9899]]}}, "notes_on_the_results": {"notes": ["In a separate calculation of its elastic constants at 0 K, a strain lowered the structure's energy, so it came out mechanically unstable. These values are for it undistorted.", "Through its 6 O, Pd shares edges with 2 Cr, and corners with 4 Pd (Pd–O–Pd 126°) and 4 Cr. Through its 6 O, Cr shares edges with 2 Pd, and corners with 4 Pd and 4 Cr (Cr–O–Cr 134°).", "Another structure of this formula, one built by analogy with a form of NiCrO₄, in space group Cmcm, lies 11 meV per atom below the crystal. That structure has a formation energy of −1.308 eV per atom and 12.9 Å³ per atom, and is listed with 12 atoms in its primitive cell. On its own mesh of k-points, that structure's gap is 0.8 eV in r²SCAN (a full calculation may find another magnetic order, and a gap that differs by about 1 eV).", "The relaxed crystal is itself among the listed phases, one from Alexandria.", "Its electrons could fill whole bands, but these overlap the next by at least 0.70 eV."]}, "run_times": {"relaxation_and_ground_state": ["The learned potential PET-OMat, first guess at the structure, which DFT may not use (12 atoms): 11 s on 4 vCPUs (AMD EPYC).", "r²SCAN single point, 12 runs (12 atoms): from 10 s (6×6×6 k-mesh, light settings) to 31 s (192 k-points, spin-polarised, light settings) on 4 vCPUs (AMD EPYC), summing to 3.9 min.", "r²SCAN single point, 11 runs (spin-polarised): from 14 s (24 atoms, 108 k-points, light settings) to 1.9 min (48 atoms, 192 k-points) on 16 vCPUs (AMD EPYC), summing to 6.8 min.", "r²SCAN relaxation, 4 runs (spin-polarised): from 15 s (12 atoms, 7×7×7 k-mesh, 6 steps) to 3.1 min (48 atoms, 84 k-points, 10 steps) on 16 vCPUs (AMD EPYC), summing to 5.1 min.", "r²SCAN single point with band energies, 4 runs (12 atoms, 768 k-points, spin-polarised): from 14 s (bands at 28 k-points) to 42 s (bands at 571 k-points) on 16 vCPUs (AMD EPYC), summing to 98 s.", "Together these used 3.9 vCPU-hours."]}}